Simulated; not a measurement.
{"fragment": "Al(CH3)Cl", "formula": "AlCH3Cl", "face": "D0₂₃-ZrAl₃(110)", "about": "Part of a network of reactions for the thermal atomic layer deposition of ZrAl3 on itself. The slab was cut from the crystal at rev-vdW-DF2's lattice (a = 4.007, c = 17.296 Å), and is 8.6 Å thick, with its lowest 57% of atoms held and Al outermost. In rev-vdW-DF2 it had the lowest surface energy of 26 endings of 5 low-index faces that aren't polar, each in its smallest cell, at chemical potentials midway between those of the film's equilibria with its two neighbouring solids. In rev-vdW-DF2's tests of this slab with Cl, CO and an adatom, a finer k-mesh than the energies' moved an energy of adsorption by up to 0.03 eV (1.9%), a wider cell (where the site was the same) by 0.01 eV (0.7%), and more held layers by 0.05 eV (3.6%), where the percentages are of those energies' mean size. The film is taken to be this form of the crystal, though it may grow in another, or be amorphous.", "method": "Plane-wave PAW DFT. rev-vdW-DF2 made the structures and vibrations, from starts that learned potentials proposed, and r²SCAN+rVV10, optB88-vdW and RPBE are single points on those structures. optB88-vdW is close kin to rev-vdW-DF2, so their agreement shows little, and RPBE has no dispersion, so it binds large fragments too weakly. A star marks what is adsorbed. Each fragment is alone in its cell on a clean face, where a film that grows is crowded and rough. Energies are electronic, with no zero-point energy unless they say so. The slab is Al66Zr18, with its lowest 48 atoms held, in a cell of 1.47 nm² by 25 Å, with a dipole correction. Its k-mesh is 2×2 shifted for structures and 3×3 shifted for energies, which are extrapolated from a Gaussian smearing of 0.2 eV. Each energy had a search for lower electronic states. rev-vdW-DF2's also tested for a magnet, and the other methods have spin only where it found one. Free molecules and solids were relaxed in rev-vdW-DF2 too, in cells and meshes of their own, and each method has one cutoff for them and the slab. Atoms count as bonded within 1.22 times the sum of their covalent radii plus 0.1 Å, and hollows of different stacking aren't told apart. Wavenumbers are with the slab held still, so by the reduced mass the stretch of a bond to one of its atoms is too low, by up to about half where that atom is much the lighter.", "search": "The learned potential PET-MAD relaxed 112 starts, which were made by docking it at random sites. It then tried 64 changes to the lowest. Another learned potential relaxed 144 more starts. DFT relaxed 3 of the proposed structures.", "known_errors": ["Against 9 binding energies of H, O and small molecules on Ru, Rh and Ir, derived from measurements, the mean absolute error was 0.33 eV (29% of the mean size) in rev-vdW-DF2, 0.49 (43%) in r²SCAN+rVV10, 0.33 (29%) in optB88-vdW and 0.29 (25%) in RPBE. In rev-vdW-DF2, all of them were too strong. RPBE's error is mostly that of NH₃ and two alkanes, which it binds too weakly or not at all. In rev-vdW-DF2, 7 differences between them of over 0.2 eV (0.61 on average) were 25% off, and 100% had the right sign. So rev-vdW-DF2 missed our pass mark (0.2 eV and 25%, with differences under 50% off and 85% right in sign). Trends between faces are barely tested. No measured case had a halogen, a precursor or a large ligand, or was on Mo or a compound.", "In all 26 whole reactions that were checked against tabulated enthalpies (of metal halides, carbonyls and RuO₄), all four methods put the way from the gaseous precursor to the film too far uphill, by a mean 1.6 to 1.9 eV a molecule (47% to 57% of the mean size). Their spread doesn't show this error, and how it's shared among the steps is unknown.", "A random 75 early fragments were searched again, about three times as hard and from another seed. In rev-vdW-DF2 that found a state over 0.1 eV lower (3% of a mean formation energy) in 6 of them, by at most 0.8 eV. The larger ones among them had had about 50 to 65 starts on PET-MAD, where later ones have 112."], "first_starts_that_became_something_else_on_PET-MAD": {"Al(CH3)* + Cl*": 14, "AlCl* + CH3*": 2}, "formation_energy_eV": {"reaction": "Al(solid) + CH4(g) + HCl(g) → Al(CH3)Cl* + H2(g)", "rev-vdW-DF2": -1.63, "r²SCAN+rVV10": -1.67, "optB88-vdW": -1.77, "RPBE": -1.07, "range": "0.70 eV, 46% of their mean size (0.14 eV without RPBE)", "signs": "agree"}, "in_rev-vdW-DF2": {"bonded": "Al to 4 Al and 1 Zr; Cl to 1 Al", "bonds_to_the_slab_Å": {"Al1–Zr(s)": [2.8], "Al1–Al(s)": [2.88, 2.94, 3.07, 3.13], "Cl6–Al(s)": [2.37]}, "own_bonds_Å": {"Al1–C2": 1.97, "C2–H3": 1.1, "C2–H4": 1.1, "C2–H5": 1.1, "Al1–Cl6": 2.4}, "bader_charge_e": -0.57, "bader_charges_e": {"Al1": 1.03, "C2": -0.72, "H3": 0.01, "H4": -0.01, "H5": 0.01, "Cl6": -0.88}, "work_function_eV": {"clean": 4.21, "with_it": 4.32}, "d_band_centre_of_the_bonded_atoms_when_clean_eV": 1.24, "largest_move_of_a_slab_atom_Å": 0.09, "poses_and_their_eV_above_it_on_the_structures_mesh": [["Al to 4 Al and 1 Zr; Cl to 1 Al", 0.0], ["Al to 3 Al and 1 Zr; Cl to 1 Al", 0.38]], "structure_Å": "Al1 0.00 0.00 1.32; C2 1.13 0.05 2.93; H3 0.75 0.81 3.64; H4 2.18 0.29 2.71; H5 1.11 -0.92 3.45; Cl6 -2.17 -0.08 2.35; Zr(s) -0.14 -0.04 -1.48; Al(s) -0.65 2.48 0.00; Al(s) -2.63 0.43 0.08; Al(s) 2.50 -0.60 -0.35; Al(s) 0.44 -2.65 -0.29"}, "run_times": ["a search for a fragment's poses with the learned potential PET-MAD (90 atoms): 779 s on 16 vCPUs (Intel Xeon).", "relaxations with a learned potential, and not DFT (90 atoms): 22 s on one shared H100.", "rev-vdW-DF2 relaxation of a slab, 4 runs (84 to 90 atoms): 34 to 190 s each on 16 vCPUs (AMD EPYC, Intel Xeon).", "rev-vdW-DF2 single point on a slab, with a search for lower electronic states, 3 runs (84 to 90 atoms): 63 to 275 s each on 16 vCPUs (AMD EPYC, Intel Xeon).", "r²SCAN+rVV10 single point on a slab, with a search for lower electronic states, 2 runs (84 to 90 atoms): 99 to 143 s each on 16 vCPUs (AMD EPYC).", "optB88-vdW single point on a slab, with a search for lower electronic states, 2 runs (84 to 90 atoms): 56 to 61 s each on 16 vCPUs (AMD EPYC).", "RPBE single point on a slab, with a search for lower electronic states, 2 runs (84 to 90 atoms): 26 to 31 s each on 16 vCPUs (AMD EPYC).", "rev-vdW-DF2 force constants of an adsorbate by finite differences in the DFT code (90 atoms): 546 s on 16 vCPUs (AMD EPYC)."]}